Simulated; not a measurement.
{"formula": "C6H10CuN2O6S", "space_group": "P-1", "property": "magnetic ground state among collinear orders", "method": {"name": "r²SCAN+rVV10", "program": "dft", "known_error": "On insulators without a U in our tests, it told rightly whether a magnet has a net moment or is an antiferromagnet in 124 of 135, missed measured ordered moments by 0.4 μB on average, and gave an order to 9 of 22 that really have none. Its competing phases and elements may have used any of our builds. Put on one zero, their energies agreed within 0.13 meV per atom in nine of ten, but about one magnetic run in fifty ended in another state."}, "notes": ["The moments are spins alone, and a site's is that within a sphere whose radius is about 0.4 of its atom's shortest bond.", "A label such as O1 counts that element's sites, in the structure's order.", "r²SCAN binds monovalent Cu in oxides too weakly against divalent Cu and the metal, by about 0.1 eV for each Cu atom in our test against measurement. So it makes Cu₂O unstable against CuO and Cu, though the real one is stable.", "Without a U, the gap in r²SCAN+rVV10 of a compound with moments on an open d shell can be several times too narrow."], "caution": "Some of these results are doubtful; see the notes after them.", "structure": {"cell": {"a": 6.384, "b": 7.17, "c": 12.41, "alpha": 82.41, "beta": 79.81, "gamma": 66.75}, "sites": [["N", "2i", 0.0509, 0.2713, 0.0431], ["N", "2i", 0.2038, 0.6445, 0.0851], ["H", "2i", 0.0736, 1.0157, 0.7469], ["H", "2i", 0.0842, 0.6179, 0.1458], ["H", "2i", 0.1752, 0.2989, -0.0152], ["H", "2i", 0.1865, 0.2195, 0.1912], ["H", "2i", 0.191, 0.7489, 0.7348], ["H", "2i", 0.2446, -0.0029, 0.1237], ["H", "2i", 0.2615, 0.8739, 0.4583], ["H", "2i", 0.3536, 0.6466, 0.1038], ["H", "2i", 0.4812, 0.3676, 0.7162], ["H", "2i", 0.5308, 0.1171, 0.3819], ["Cu", "2i", 0.0627, 0.4461, 0.5952], ["C", "2i", 0.115, 0.1469, 0.1437], ["C", "2i", 0.1056, 0.8682, 0.7917], ["C", "2i", 0.1383, 0.7235, 0.9892], ["C", "2i", 0.1832, 0.7597, 0.4696], ["C", "2i", 0.3486, 0.3502, 0.783], ["C", "2i", 0.3695, 0.2351, 0.4164], ["O", "2i", 0.0892, 0.7489, 0.391], ["O", "2i", 0.1612, 0.3647, 0.7558], ["O", "2i", 0.1994, 0.6543, 0.5594], ["O", "2i", 0.236, 0.3445, 0.3496], ["O", "2i", 0.3391, 0.2424, 0.519], ["O", "2i", 0.3958, 0.3189, 0.8792], ["S", "2i", 0.2949, 0.8353, 0.893]], "relaxed_in": "r²SCAN+rVV10", "starting_structure": "a measured one from the Crystallography Open Database"}, "values": {"magnetic_order": "antiferromagnetic", "kind_of_order_is_decided_in_this_method": true, "net_moment_μB_per_formula_unit": 0.0, "site_moments_μB": {"Cu": [0.66, -0.66], "O1": [0.05, -0.05], "O3": [0.05, -0.05], "O4": [0.05, -0.05], "O5": [0.05, -0.05]}, "list_of_orders": [{"order": "spins opposed in all of the Cu–Cu pairs at 2.54 Å, all at 5.96 Å, none at 6.99 Å and none at 10.04 Å", "energy_meV_per_magnetic_atom": -42}, {"order": "spins opposed in all of the Cu–Cu pairs at 2.54 Å, all at 5.96 Å, none at 6.99 Å and all at 10.04 Å", "energy_meV_per_magnetic_atom": -42}, {"order": "the ground state's order (spins opposed in all of the Cu–Cu pairs at 2.54 Å, all at 5.96 Å, all at 6.99 Å and all at 10.04 Å)", "energy_meV_per_magnetic_atom": -42}, {"order": "spins opposed in all of the Cu–Cu pairs at 2.54 Å, all at 5.96 Å, all at 6.99 Å and none at 10.04 Å", "energy_meV_per_magnetic_atom": -42}, {"order": "parallel spins", "energy_meV_per_magnetic_atom": 0}]}, "ground_state": {"method": "r²SCAN+rVV10", "program": "dft", "energy_above_hull_meV_per_atom": 202}, "notes_on_the_results": {"notes": ["By their coarse meshes of k-points, the list's energies can be several meV off.", "Some of its opposed spins lie within one molecule or ion, so they may only be paired there, with no long-range order.", "Its volume ends 7% smaller than in the measured structure from which it began. The calculation leaves out thermal and zero-point expansion.", "Spins are opposed in all of the Cu–Cu pairs at 2.55 Å. The spins form alternating (001) layers, 2.3 to 9.9 Å apart.", "This is the lowest state found from 17 collinear starts. The list's distances and energies, per Cu, are from rougher runs with fewer k-points, on the structure relaxed from parallel spins. With the two compared states relaxed and with the full k-points, this state lies 42 meV per Cu below parallel spins. The order that is lowest in the list has no final run to set against this one, so the pattern of the opposed spins is in doubt. The list leaves out further states, from −42 up."]}}